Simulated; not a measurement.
{"formula": "TbAl3Cl12", "space_group": "P3_112", "property": "electric field gradients and quadrupole couplings", "method": {"name": "r²SCAN+rVV10", "program": "our DFT code", "known_error": "In our tests on 74 crystals, 83 quadrupole couplings of various elements lay typically 10% from the measured ones, and within 25% four times in five, though small ones can be far off."}, "notes": ["The gradients are for atoms at rest. Vzz is the tensor's principal value of largest size. A coupling is the size of eQVzz/h, for the isotope's tabulated quadrupole moment Q (Stone, IAEA, INDC(NDS)-0833, 2021). A site's number counts its element's sites in the structure's order.", "Any hyperfine field from the 4f moments of Tb is left out.", "The remaining notes are on the crystal's structure and ground state.", "Tb is calculated as trivalent, with its 4f electrons held in the core, so their moment and levels are left out. Its PAW file is pslibrary's, regenerated with an added f projector that was set by agreement with VASP.", "The gap in r²SCAN+rVV10 is usually too narrow, but the 4f levels that are left out, above all Pr's and Tb's, can really lie inside a wide gap, and make the real one narrower still."], "caution": "Some of these results are doubtful; see the notes after them.", "structure": {"cell": {"a": 10.34, "c": 15.33}, "sites": [["Tb", "3a", 0.1691, 0.8309, "1/3"], ["Al", "3b", 0.9281, 0.0719, "5/6"], ["Al", "6c", 0.0299, 0.4423, 0.2654], ["Cl", "6c", 0.0097, 0.1754, 0.5145], ["Cl", "6c", 0.0207, 0.4787, 0.6087], ["Cl", "6c", 0.1577, 0.3384, 0.2845], ["Cl", "6c", 0.1611, 0.504, 0.8044], ["Cl", "6c", 0.2805, 0.1306, 0.3852], ["Cl", "6c", 0.5006, 0.1814, 0.8755]], "relaxed_in": "r²SCAN+rVV10", "starting_structure": "a calculated one from the Materials Project"}, "values": {"sites": {"Tb": {"Vzz_1e21_V_per_m2": null}, "Al1": {"Vzz_1e21_V_per_m2": -1.11, "asymmetry": 0.65, "isotope": "27Al", "quadrupole_coupling_size_MHz": 3.92, "highest_NQR_line_MHz": 1.1}, "Al2": {"Vzz_1e21_V_per_m2": -2.82, "asymmetry": 0.93, "isotope": "27Al", "quadrupole_coupling_size_MHz": 9.98, "highest_NQR_line_MHz": 2.67}, "Cl1": {"Vzz_1e21_V_per_m2": 9.84, "asymmetry": 0.85, "Vzz_axis": "towards a neighbouring Al", "isotope": "35Cl", "quadrupole_coupling_size_MHz": 19.4, "highest_NQR_line_MHz": 10.8}, "Cl2": {"Vzz_1e21_V_per_m2": -8.86, "asymmetry": 0.9, "Vzz_axis": "at 90° to its shortest bond (to Al)", "isotope": "35Cl", "quadrupole_coupling_size_MHz": 17.5, "highest_NQR_line_MHz": 9.87}, "Cl3": {"Vzz_1e21_V_per_m2": 12.3, "asymmetry": 0.14, "Vzz_axis": "towards a neighbouring Al", "isotope": "35Cl", "quadrupole_coupling_size_MHz": 24.4, "highest_NQR_line_MHz": 12.2}, "Cl4": {"Vzz_1e21_V_per_m2": -8.24, "asymmetry": 0.94, "Vzz_axis": "at 88° to its shortest bond (to Al)", "isotope": "35Cl", "quadrupole_coupling_size_MHz": 16.3, "highest_NQR_line_MHz": 9.27}, "Cl5": {"Vzz_1e21_V_per_m2": 9.45, "asymmetry": 0.86, "Vzz_axis": "towards a neighbouring Al", "isotope": "35Cl", "quadrupole_coupling_size_MHz": 18.7, "highest_NQR_line_MHz": 10.4}, "Cl6": {"Vzz_1e21_V_per_m2": 12.6, "asymmetry": 0.08, "Vzz_axis": "towards a neighbouring Al", "isotope": "35Cl", "quadrupole_coupling_size_MHz": 24.9, "highest_NQR_line_MHz": 12.5}}}, "ground_state": {"method": "r²SCAN+rVV10", "program": "our DFT code", "energy_above_hull_meV_per_atom": 39, "magnetic_order_without_4f_moments": "none"}, "notes_on_the_results": {"notes": ["In 10²¹ V/m², Vzz comes out as +7.89 (asymmetry 0.50) at Tb. That isn't given as a value, since the 4f electrons are frozen as a round shell, which leaves out their own gradient.", "By Löwdin's projections, Cl1's p orbital along the axis of Vzz holds 1.68 electrons, and the two across it 1.85 each on average; Cl3's p orbital along the axis of Vzz holds 1.69 electrons, and the two across it 1.90 each on average; Cl6's p orbital along the axis of Vzz holds 1.69 electrons, and the two across it 1.90 each on average. These counts move charge from anions to cations, so they compare only between sites with like neighbours, and to about 0.03 electron. In our tests such counts followed large changes of a gradient, but not always those of about 10%.", "Where the asymmetry is near 1, Vzz's sign and axis say little."]}, "run_times": {"this_property": ["Our DFT code, r²SCAN+rVV10 single point with electric field gradients (48 atoms, 48 k-points): 36 s on 16 vCPUs (AMD EPYC).", "Our DFT code, r²SCAN+rVV10 single point (48 atoms, 48 k-points): 58 s on 16 vCPUs (AMD EPYC).", "Together these used 25 vCPU-minutes."]}}